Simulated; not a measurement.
{"formula": "La2Ag4ZnGa3", "space_group": "P-4m2", "property": "Bader charges", "method": {"name": "r²SCAN, with Bader's analysis of the density", "program": "our DFT code", "known_error": "In our tests on over 100 crystals, our DFT code's and VASP's mean charges of an element differed by 0.01 e in the median, and by about 0.3 e at most, in perchlorates, where our DFT code's match a calculation with all the electrons."}, "notes": ["Sites are numbered by element in the order of the structure's list, and are given only where an element's atoms differ by 0.05 e or more.", "A Bader charge is not an oxidation state: in a salt it's usually smaller, and in an alloy it also counts how the atoms share the space.", "Our own script averages the atoms' charges, and gives any maximum of the density on a bond between two like atoms of a non-metal or metalloid to those atoms.", "Electrons between the atoms, as in an electride, count as an atom's unless the density has a maximum there."], "values": {"mean_charges_e": {"La": 1.58, "Ag": -0.69, "Zn": 0.0, "Ga": -0.13}, "charges_of_unlike_sites_e": {"Ag1": -0.56, "Ag2": -0.56, "Ag3": -0.82, "Ga1": -0.09, "Ga2": -0.15}, "mean_basin_volumes_Å3": {"La": 23.6, "Ag": 22.5, "Zn": 17.0, "Ga": 19.0}}, "structure": {"cell": {"a": 4.479, "c": 10.518}, "sites": [["La", "2g", 0, 0.5, 0.2505], ["Ag", "1a", 0, 0, 0], ["Ag", "1b", 0.5, 0.5, 0], ["Ag", "2g", 0, 0.5, 0.6263], ["Zn", "1c", 0.5, 0.5, 0.5], ["Ga", "1d", 0, 0, 0.5], ["Ga", "2g", 0, 0.5, 0.8668]], "relaxed_in": "r²SCAN", "starting_structure": "a calculated one from the Alexandria database"}, "ground_state": {"method": "r²SCAN", "program": "our DFT code", "energy_above_hull_meV_per_atom": 69, "magnetic_order": "none"}, "run_times": {"this_property": ["Our DFT code, r²SCAN single point with Bader charges (10 atoms, 432 k-points): 40 s on 4 vCPUs (AMD EPYC)."]}}